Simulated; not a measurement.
{"formula": "TiPd3", "space_group": "P6_3/mmc", "property": "relaxed structure and ground state", "method": {"name": "PBE", "program": "VASP 6.6.1", "in_general": "The crystal is relaxed with density functional theory in VASP, a plane-wave PAW code, using PBE, a GGA functional, with spin. DFT starts from a learned potential's guess (PET-MAD or PET-OMat) where that lies near the starting structure, and from the starting structure too where the guess goes far. A few collinear magnetic orders are tried wherever a moment survives, and the relaxation keeps the starting symmetry unless such an order lowers it. All this is at 0 K, for perfectly ordered crystals, without zero-point energy, spin–orbit coupling, a Hubbard U or long-range dispersion forces. VASP gives the energies, forces and stresses, and our own optimiser moves the atoms and the cell, with the stress corrected for the finite cutoff."}, "structure": {"cell": {"a": 5.551, "c": 9.066}, "sites": [["Ti", "2a", 0, 0, 0], ["Ti", "2c", "1/3", "2/3", 0.25], ["Pd", "6g", 0.5, 0, 0], ["Pd", "6h", 0.8336, 0.6672, 0.25]], "relaxed_in": "PBE", "starting_structure": "a calculated one from the Materials Project", "before_relaxation": {"space_group": "P6_3/mmc", "cell": {"a": 5.514, "c": 8.99}, "sites": [["Ti", "2a", 0, 0, 0], ["Ti", "2c", "1/3", "2/3", 0.25], ["Pd", "6g", 0.5, 0, 0], ["Pd", "6h", 0.8335, 0.667, 0.25]]}}, "values": {"volume_Å3_per_atom": 15.12, "density_g_per_cm3": 10.08, "formation_energy_eV_per_atom": -0.652, "band_gap_eV": 0.0, "magnetic_order": "none"}, "notes_on_the_results": {"notes": ["Relaxed TiPd₃: space group P6_3/mmc, 16 atoms in the primitive cell, 15.12 Å³ per atom, 10.08 g/cm³", "Neighbours: Ti1 has 12 Pd (6 at 2.77 and 6 at 2.78 Å) [cuboctahedron]. Ti2 has 12 Pd at 2.78 Å [anticuboctahedron]. Pd1 has 8 Pd at 2.78 Å and 4 Ti at 2.78 Å [cuboctahedron]. Pd2 has 8 Pd (2 at 2.77 and 6 at 2.78 Å) and 4 Ti (2 at 2.77 and 2 at 2.78 Å) [anticuboctahedron]. The shortest Ti–Ti distance is 3.93 Å.", "Formation energy: −0.652 eV per atom, from hcp Ti (space group P6_3/mmc) and fcc Pd (space group Fm-3m, ferromagnetic in PBE, unlike the real metal).", "Magnetism: no moments. No lower state came from starting with parallel spins.", "Band gap (PBE): none, so it is a metal. The density of states at the Fermi level, averaged over about 0.1 eV, is 0.33 per eV per atom."]}, "run_times": {"this_calculation": ["VASP, PBE single point, 4 runs (16 atoms): from 2.0 min (32 k-points, spin-polarised, light settings) to 5.6 min (245 k-points) on 32 vCPUs (AMD EPYC), summing to 13 min.", "The learned potential PET-OMat, finite-difference Hessian to precondition DFT's relaxation, 2 runs (16 atoms): 8 to 9 s each on 4 vCPUs (AMD EPYC).", "VASP, PBE relaxation, 2 runs (16 atoms, 2 steps): 4.1 min (245 k-points) and 5.2 min (144 k-points) on 32 vCPUs (AMD EPYC).", "VASP, PBE single point with band energies (16 atoms, 245 k-points, bands at 64 k-points): 5.8 min on 32 vCPUs (AMD EPYC).", "Together these used 15 vCPU-hours."]}}